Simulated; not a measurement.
{"formula": "TiNbSbO6", "space_group": "P-1", "property": "band gap", "method": {"name": "HSE06, without phonons or spin–orbit coupling, but for the values that name the coupling", "program": "dft", "known_error": "In our tests on 25 oxides of early transition metals to which it gave 2 to 4 eV, HSE06 missed the measured gap, mostly an edge of absorption, by 0.4 eV on average, and was usually too wide."}, "notes": ["The change that spin–orbit coupling makes to the gap is from HSE06 made self-consistent with it.", "Coordinates of k are in the reciprocal axes of the conventional cell."], "values": {"band_gap_eV": 3.44, "gap_type": "direct", "valence_top_at": "zone-boundary point k = (0, 0, 0.5)", "conduction_bottom_at": "zone-boundary point k = (0, 0, 0.5)", "least_direct_gap_eV": 3.44, "band_gap_with_spin_orbit_eV": 3.44, "least_direct_gap_with_spin_orbit_eV": 3.44}, "structure": {"cell": {"a": 4.847, "b": 5.523, "c": 8.641, "alpha": 91.48, "beta": 106.28, "gamma": 90.81}, "sites": [["Ti", "2i", 0.0691, 0.3227, 0.152], ["Nb", "2i", 0.4107, 0.1816, 0.848], ["Sb", "2i", 0.3011, 0.7439, 0.5014], ["O", "2i", 0.0952, 0.9237, 0.7768], ["O", "2i", 0.1754, 0.4317, 0.7751], ["O", "2i", 0.2211, 0.6531, 0.0603], ["O", "2i", 0.3397, 0.1536, 0.0622], ["O", "2i", 0.3501, 0.4164, 0.3616], ["O", "2i", 0.4852, 0.0853, 0.6358]], "relaxed_in": "r²SCAN", "starting_structure": "a calculated one from the Materials Project"}, "ground_state": {"method": "r²SCAN", "program": "dft", "energy_above_hull_meV_per_atom": 7, "band_gap_eV": 2.59, "band_gap_with_spin_orbit_eV": 2.59, "magnetic_order": "none"}, "run_times": {"this_property": ["HSE06 single point with band energies, 2 runs (18 atoms, 48 k-points): 25 s (bands at 6 k-points) and 98 s (bands at 1 k-point) on 16 vCPUs.", "HSE06 single point (18 atoms, 24 k-points): 10 s on 16 vCPUs (AMD EPYC).", "HSE06+SOC single point (18 atoms, 24 k-points): 1.9 min on 16 vCPUs (Intel Xeon).", "Together these used 67 vCPU-minutes."]}}